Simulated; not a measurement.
{"formula": "V3SIBr6", "space_group": "Cm", "property": "relaxed structure and formation energy", "method": {"name": "r²SCAN+U+rVV10 (U = 1 eV on V)", "program": "dft", "known_error": "On oxides and halides with a U in our tests, it missed measured formation enthalpies by 0.03 eV per atom and volumes by 2% on average. Its competing phases and elements may have used any of our builds. Put on one zero, their energies agreed within 0.13 meV per atom in nine of ten, but about one magnetic run in fifty ended in another state."}, "notes": ["A learned potential took the relaxation's first steps, and DFT finished it. No distortion of lower symmetry was looked for, except any that an order of spins or orbitals brings, so the crystal may be unstable against one.", "The values with spin–orbit coupling rest on a further run, with no atom moved and the spins started along c. All the others leave it out.", "The hull is built from a list of measured and predicted phases of these elements, in the same method. Most of those were relaxed by a learned potential and then loosely by DFT, which in a few left the potential's cell as it was.", "The energies of the metals with a U, and of O₂, F₂ and Cl₂, each have a shift that is fitted to measured formation enthalpies.", "A label such as V1 counts that element's sites, in the structure's order.", "Our list of phases has no other structure of this formula, so none was compared.", "In our tests on five chlorides and bromides, the gap in r²SCAN with a U was up to 1.5 eV too narrow.", "r²SCAN+U+rVV10 can choose the wrong magnetic order, or give one to a crystal that really has none.", "With a U, an order of the d orbitals can distort a crystal far more than it really does."], "caution": "Some of these results are doubtful; see the notes after them.", "structure": {"cell": {"a": 13.011, "b": 7.313, "c": 6.175, "beta": 90.67}, "sites": [["V", "2a", 0, 0, 0], ["V", "4b", 0.2417, 0.2313, 0.9934], ["S", "2a", 0.16, 0, 0.7942], ["I", "2a", 0.8279, 0, 0.2737], ["Br", "2a", 0.3247, 0, 0.2477], ["Br", "2a", 0.6649, 0, 0.7781], ["Br", "4b", 0.0813, 0.2417, 0.2377], ["Br", "4b", 0.4109, 0.2528, 0.7781]], "relaxed_in": "r²SCAN+U+rVV10 (U = 1 eV on V)", "before_relaxation": {"source": "a calculated one, made by putting other elements into a structure from the Materials Project or the Crystallography Open Database and relaxing it with the learned potential PET-OMat", "space_group": "P3m1", "cell": {"a": 7.34, "c": 6.754}, "sites": [["V", "3d", 0.1483, 0.8517, 0], ["S", "1a", 0, 0, 0.2074], ["I", "1b", "1/3", "2/3", 0.7575], ["Br", "3d", 0.4958, 0.5042, 0.1964], ["Br", "3d", 0.8387, 0.1613, 0.7675]]}}, "values": {"formation_energy_eV_per_atom": -0.947, "energy_above_hull_meV_per_atom": 42, "band_gap_eV": 0.92, "gap_is_direct": false, "least_direct_gap_eV": 0.97, "density_g_per_cm3": 4.47, "volume_Å3_per_atom": 26.7, "magnetic_order": "ferromagnetic", "kind_of_order_is_decided_in_this_method": false, "net_moment_μB_per_formula_unit": 6.0, "formation_energy_with_spin_orbit_eV_per_atom": -0.942, "band_gap_with_spin_orbit_eV": 0.89, "dimensions_of_bonding": 2, "is_polar": true, "nearest_neighbours_Å": {"V–S": 2.34, "V–Br": 2.52, "V–I": 2.82}, "neighbours": {"V1 and V2": "1 S at 2.34 to 2.45 Å, 4 Br at 2.52 to 2.59 Å and 1 I at 2.82 to 2.84 Å [VSBr₄I octahedron, angles 86 to 99°]", "S": "3 V (2 at 2.34 and 1 at 2.45 Å)", "I": "3 V (1 at 2.82 and 2 at 2.84 Å)", "Br1, Br2, Br3 and Br4": "2 V at 2.52 to 2.59 Å (84 to 100° apart)"}, "shortest_distances_of_other_pairs_Å": {"V–V": 3.38}, "lowest_mixture_of_other_formulas": [{"formula": "VBr2", "space_group": "P-3m1", "share_of_atoms": 0.818, "formation_energy_eV_per_atom": -1.209, "structure_is_from": "the Materials Project"}, {"formula": "I2", "share_of_atoms": 0.091}, {"formula": "S", "share_of_atoms": 0.091}], "energy_above_that_mixture_meV_per_atom": 42}, "notes_on_the_results": {"notes": ["The crystal's relaxation began in space group P3m1 with 11 atoms in the primitive cell, and didn't keep that symmetry.", "Through its 1 S, 1 I and 4 Br, each V shares edges with 4 V.", "The strongest bonds, judged by their lengths, form layers, and the shortest contact between those is I–Br at 3.75 Å.", "The formation energy is relative to V's fitted energy, orthorhombic S₈, solid I₂ and solid Br₂.", "The magnetic order is undecided, since an order that lay near or below parallel spins in rougher runs has no final run on this structure.", "Occupations of the d shells' natural orbitals, out of 1 for each spin, with U = 1 eV on V: V2, majority 0.99, 0.97, 0.38, 0.28, 0.20 and minority 0.26, 0.21, 0.09, 0.06 × 2; V1, majority 0.99, 0.98, 0.38, 0.30, 0.18 and minority 0.24 × 2, 0.10, 0.05 × 2.", "The electrons with a U may settle in several states, and this is the lowest that a search found in this cell. The orbitals with a U have less symmetry than the starting structure, and the atoms were free to follow.", "The band gap is indirect, from a point near k = (1, 0.2, 0) to the zone-boundary point k = (0, 0, 0.5). Both edges of the gap belong to the majority spin. The least direct gap within one spin lies at Γ. Here k is in the reciprocal axes of the conventional cell."]}, "run_times": {"relaxation_and_ground_state": ["The learned potential PET-OMat, first guess at the structure, which DFT may not use (11 atoms): 8 s on 4 vCPUs (Intel Xeon).", "r²SCAN+U+rVV10 single point, 9 runs: from 8 s (11 atoms, 36 k-points, light settings) to 61 s (22 atoms, 18 k-points, spin-polarised, light settings) on 4 vCPUs, summing to 4.6 min.", "r²SCAN+U+rVV10 single point, 36 runs: from 6 s (11 atoms, 64 k-points, light settings) to 3.0 min (22 atoms, 72 k-points, spin-polarised, light settings) on 16 vCPUs, summing to 16 min.", "r²SCAN+U+rVV10 search for the lowest filling of the orbitals, 3 runs (spin-polarised, light settings): from 2.2 min (11 atoms, 9 k-points) to 4.7 min (22 atoms, 4 k-points) on 4 vCPUs, summing to 11 min.", "r²SCAN+U+rVV10 relaxation, 17 runs (spin-polarised): from 18 s (11 atoms, 150 k-points, 2 steps) to 5.9 min (22 atoms, 36 k-points, 8 steps) on 16 vCPUs, summing to 31 min.", "r²SCAN+U+rVV10 single point with band energies, 3 runs (11 atoms, spin-polarised): from 19 s (48 k-points, bands at 16 k-points) to 56 s (120 k-points, bands at 121 k-points) on 16 vCPUs (Intel Xeon), summing to 1.7 min.", "r²SCAN+U+rVV10+SOC single point with band energies (11 atoms, 48 k-points, bands at 16 k-points): 45 s on 16 vCPUs (Intel Xeon).", "Together these used 14 vCPU-hours."]}}